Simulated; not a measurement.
{"formula": "Fe2Pd3Cu3", "space_group": "Immm", "property": "relaxed structure and formation energy", "method": {"name": "r²SCAN", "program": "dft", "known_error": "On magnetic metals in our tests, it missed measured formation enthalpies by 0.08 eV per atom and volumes by 2% on average. Its competing phases and elements may have used any of our builds. Put on one zero, their energies agreed within 0.13 meV per atom in nine of ten, but about one magnetic run in fifty ended in another state."}, "notes": ["A learned potential took the relaxation's first steps, and DFT finished it. No distortion of lower symmetry was looked for, except any that an order of spins or orbitals brings, so the crystal may be unstable against one.", "The hull is built from a list of measured and predicted phases of these elements, in the same method. Most of those were relaxed by a learned potential and then loosely by DFT, which in a few left the potential's cell as it was.", "In our tests the cohesive energies of 22 transition metals missed by 0.4 eV per atom on average, and a compound carries its elements' errors in proportion.", "The states at the Fermi level are averaged over about 0.1 eV.", "A label such as Pd1 counts that element's sites, in the structure's order.", "The formation energy is relative to ferromagnetic bcc Fe, fcc Pd (ferromagnetic in r²SCAN, unlike the real metal; the moments lower that metal by about 10 meV per Pd atom) and fcc Cu.", "Our list of phases has no other structure of this formula, so none was compared.", "r²SCAN puts the magnetic metals Cr, Fe and Co too low in energy beside many of their compounds, so one that has been made can seem unstable, most of all where that element is among its competing phases. In our tests, the formation energies of CoSb, Co₂P, Zr₂Co, HfCo₂, FeGe, FeSi and Cr₃Si lay about 0.1 to 0.2 eV per atom above measured ones, but those of Pt's alloys with Cr or Fe (CrPt₃, FePt, FePt₃ and Fe₃Pt) lay about as far below.", "r²SCAN can give a metal moments that are too large, or that the real one lacks, and can choose the wrong order."], "structure": {"cell": {"a": 3.539, "b": 3.818, "c": 15.436}, "sites": [["Fe", "4i", 0, 0, 0.251], ["Pd", "2a", 0, 0, 0], ["Pd", "4j", 0.5, 0, 0.3711], ["Cu", "2c", 0.5, 0.5, 0], ["Cu", "4j", 0.5, 0, 0.1271]], "relaxed_in": "r²SCAN", "before_relaxation": {"source": "a calculated one from the Alexandria database", "space_group": "Immm", "cell": {"a": 3.591, "b": 3.837, "c": 15.544}, "sites": [["Fe", "4i", 0, 0, 0.2506], ["Pd", "2a", 0, 0, 0], ["Pd", "4j", 0.5, 0, 0.3703], ["Cu", "2c", 0.5, 0.5, 0], ["Cu", "4j", 0.5, 0, 0.1282]]}}, "values": {"formation_energy_eV_per_atom": -0.068, "energy_above_hull_meV_per_atom": 62, "cohesive_energy_eV_per_atom": 4.23, "band_gap_eV": 0.0, "states_at_fermi_level_per_eV_per_atom": 0.51, "unenhanced_sommerfeld_coefficient_mJ_per_K2_per_mol_of_atoms": 1.21, "density_g_per_cm3": 9.9, "volume_Å3_per_atom": 13.04, "magnetic_order": "ferromagnetic", "kind_of_order_is_decided_in_this_method": true, "net_moment_μB_per_formula_unit": 6.6, "dimensions_of_bonding": 3, "is_polar": false, "nearest_neighbours_Å": {"Fe–Pd": 2.56, "Pd–Cu": 2.6}, "neighbours": {"Fe": "4 Pd (2 at 2.56 and 2 at 2.68 Å), 4 Fe at 2.60 Å and 4 Cu (2 at 2.61 and 2 at 2.68 Å) [cuboctahedron]", "Pd1": "8 Cu (4 at 2.60 and 4 at 2.64 Å) and 4 Pd at 2.76 Å [cuboctahedron]", "Pd2": "4 Fe (2 at 2.56 and 2 at 2.68 Å), 6 Cu (4 at 2.60 and 2 at 2.66 Å) and 2 Pd at 2.76 Å [cuboctahedron]", "Cu1": "8 Pd (4 at 2.60 and 4 at 2.66 Å) and 4 Cu at 2.74 Å [cuboctahedron]", "Cu2": "6 Pd (4 at 2.60 and 2 at 2.64 Å), 4 Fe (2 at 2.61 and 2 at 2.68 Å) and 2 Cu at 2.74 Å [cuboctahedron]"}, "lowest_mixture_of_other_formulas": [{"formula": "FePd2Cu", "space_group": "I4/mmm", "share_of_atoms": 0.6, "formation_energy_eV_per_atom": -0.166, "structure_is_by_analogy": true}, {"formula": "PdCu3", "space_group": "P4/mmm", "share_of_atoms": 0.3, "formation_energy_eV_per_atom": -0.102, "structure_is_from": "the Materials Project"}, {"formula": "Fe", "share_of_atoms": 0.1}], "energy_above_that_mixture_meV_per_atom": 62}, "run_times": {"relaxation_and_ground_state": ["The learned potential PET-OMat, first guess at the structure, which DFT may not use (8 atoms): 15 s on 4 vCPUs (AMD EPYC).", "r²SCAN single point, 7 runs (8 atoms): from 12 s (100 k-points, spin-polarised) to 34 s (480 k-points, spin-polarised, light settings) on 4 vCPUs (AMD EPYC), summing to 2.6 min.", "r²SCAN single point, 15 runs (spin-polarised): from 17 s (16 atoms, 240 k-points, light settings) to 1.9 min (32 atoms, 240 k-points) on 16 vCPUs (AMD EPYC), summing to 8.8 min.", "r²SCAN relaxation, 6 runs (spin-polarised): from 16 s (8 atoms, 384 k-points, 7 steps) to 2.3 min (32 atoms, 96 k-points, 7 steps) on 16 vCPUs (AMD EPYC), summing to 6.3 min.", "r²SCAN single point with band energies (8 atoms, 1,024 k-points, bands at 370 k-points, spin-polarised): 35 s on 16 vCPUs (AMD EPYC).", "Together these used 4.4 vCPU-hours."]}}